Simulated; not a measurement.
{"formula": "LiTlPdF6", "space_group": "P4_2nm", "property": "relaxed structure and formation energy", "method": {"name": "r²SCAN", "program": "our DFT code", "known_error": "On oxides and halides in our tests, it missed measured formation enthalpies by 0.07 eV per atom and volumes by 1% on average. Its competing phases and elements may have used any of our builds. Put on one zero, their energies agreed within 0.13 meV per atom in nine of ten, but about one magnetic run in fifty ended in another state."}, "notes": ["A learned potential took the relaxation's first steps, and DFT finished it. No distortion of lower symmetry was looked for, except any that an order of spins or orbitals brings, so the crystal may be unstable against one.", "The values with spin–orbit coupling rest on a further run, with no atom moved and the spins started along c. All the others leave it out. In our tests on six compounds, our DFT code and VASP differed by 0.01 eV per atom on average in the coupling's effect on the formation energy.", "The hull is built from a list of measured and predicted phases of these elements, in the same method. Most of those were relaxed by a learned potential and then loosely by DFT, which in a few left the potential's cell as it was.", "In our tests the cohesive energies of 22 transition metals missed by 0.4 eV per atom on average, and a compound carries its elements' errors in proportion.", "Without spin–orbit coupling, which lowers free atoms of Tl, Pb, Bi and Po, the cohesive energy is too high.", "A label such as F1 counts that element's sites, in the structure's order.", "The formation energy is relative to bcc Li, hcp Tl, fcc Pd (ferromagnetic in r²SCAN, unlike the real metal; the moments lower that metal by about 10 meV per Pd atom) and F₂ molecules.", "Our list of phases has no other structure of this formula, so none was compared.", "Its gap is called direct or indirect in the zone of the magnetic cell, which is twice as large as the crystal's primitive cell and folds its bands.", "r²SCAN can choose the wrong magnetic order, or give one to a crystal that really has none."], "caution": "Some of these results are doubtful; see the notes after them.", "values": {"formation_energy_eV_per_atom": -2.055, "energy_above_hull_meV_per_atom": 35, "cohesive_energy_eV_per_atom": 3.5, "band_gap_eV": 1.86, "gap_is_direct": true, "least_direct_gap_eV": 1.86, "density_g_per_cm3": 5.95, "volume_Å3_per_atom": 13.39, "magnetic_order": "antiferromagnetic", "kind_of_order_is_decided_in_this_method": true, "net_moment_μB_per_formula_unit": 0.0, "formation_energy_with_spin_orbit_eV_per_atom": -2.04, "band_gap_with_spin_orbit_eV": 1.81, "dimensions_of_bonding": 3, "is_polar": true, "nearest_neighbours_Å": {"Li–F": 2.05, "Pd–F": 2.16, "Tl–F": 2.17}, "neighbours": {"Li": "6 F (2 at 2.05, 2 at 2.06 and 2 at 2.07 Å) [LiF₆ octahedron, angles 79 to 100°]", "Tl": "6 F (2 at 2.17 and 4 at 2.18 Å) [TlF₆ octahedron, angles 75 to 102°]", "Pd": "6 F (2 at 2.16, 2 at 2.17 and 2 at 2.18 Å) [PdF₆ octahedron, angles 74 to 102°]", "F1": "1 Li at 2.05 Å, 1 Tl at 2.17 Å and 1 Pd at 2.17 Å", "F2": "1 Li at 2.07 Å, 1 Pd at 2.16 Å and 1 Tl at 2.18 Å", "F3": "1 Li at 2.06 Å, 1 Pd at 2.18 Å and 1 Tl at 2.18 Å"}, "shortest_distances_of_other_pairs_Å": {"Li–Tl": 3.31, "Li–Pd": 3.31, "Tl–Pd": 3.32}, "lowest_mixture_of_other_formulas": [{"formula": "LiTlF4", "space_group": "I4_1/a", "share_of_atoms": 0.667, "formation_energy_eV_per_atom": -2.429, "structure_is_from": "OQMD"}, {"formula": "PdF2", "space_group": "Pa-3", "share_of_atoms": 0.333, "formation_energy_eV_per_atom": -1.412, "structure_is_from": "the Materials Project"}], "energy_above_that_mixture_meV_per_atom": 35}, "structure": {"cell": {"a": 4.923, "c": 9.941}, "sites": [["Li", "2a", 0, 0, 0], ["Tl", "2a", 0, 0, 0.3331], ["Pd", "2a", 0, 0, 0.6668], ["F", "4c", 0.1884, 0.1884, 0.8412], ["F", "4c", 0.1905, 0.1905, 0.1595], ["F", "4c", 0.2037, 0.2037, 0.5002]], "relaxed_in": "r²SCAN", "before_relaxation": {"source": "a calculated one from the Alexandria database", "space_group": "P4_2nm", "cell": {"a": 5.01, "c": 10.11}, "sites": [["Li", "2a", 0, 0, 0], ["Tl", "2a", 0, 0, 0.3331], ["Pd", "2a", 0, 0, 0.6672], ["F", "4c", 0.1883, 0.1883, 0.8402], ["F", "4c", 0.1919, 0.1919, 0.1605], ["F", "4c", 0.2016, 0.2016, 0.5011]]}}, "notes_on_the_results": {"notes": ["Through its 6 F, Li shares edges with 1 Tl and 1 Pd, and corners with 4 Tl and 4 Pd. Through its 6 F, Tl shares edges with 1 Li and 1 Pd, and corners with 4 Li and 4 Pd. Through its 6 F, Pd shares edges with 1 Li and 1 Tl, and corners with 4 Li and 4 Tl.", "The PdF₂ in the mixture lies 2 meV per atom below its usual form, which is in space group P4_2/mnm (COD 2310524).", "Without a U, the gap in r²SCAN of a compound with moments on an open d shell can be several times too narrow."]}, "run_times": {"relaxation_and_ground_state": ["The learned potential PET-MAD, first guess at the structure, which DFT may not use (18 atoms): 18 s on 4 vCPUs (AMD EPYC).", "Our DFT code, r²SCAN single point, 7 runs: from 10 s (18 atoms, 75 k-points, light settings) to 28 s (36 atoms, 32 k-points, spin-polarised, light settings) on 4 vCPUs (Intel Xeon), summing to 2.4 min.", "Our DFT code, r²SCAN single point, 6 runs (spin-polarised): from 15 s (36 atoms, 32 k-points, light settings) to 91 s (36 atoms, 96 k-points) on 16 vCPUs, summing to 3.9 min.", "Our DFT code, r²SCAN relaxation (18 atoms, 72 k-points, spin-polarised, 7 steps): 23 s on 16 vCPUs (Intel Xeon).", "Our DFT code, r²SCAN single point with band energies, 3 runs (36 atoms, spin-polarised): from 33 s (12 k-points, bands at 12 k-points) to 2.0 min (96 k-points, bands at 74 k-points) on 16 vCPUs (Intel Xeon), summing to 3.3 min.", "Our DFT code, r²SCAN+SOC single point with band energies (36 atoms, 12 k-points, bands at 12 k-points): 84 s on 16 vCPUs (Intel Xeon).", "Together these used 2.6 vCPU-hours."]}}